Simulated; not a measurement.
{"formula": "MnSc2ZrS6", "space_group": "R3", "property": "lattice thermal conductivity", "of": {"temperature_K": 300}, "method": {"name": "the phonons' Boltzmann equation with three-phonon, four-phonon and isotope scattering but none by spins, and wave-like tunnelling between branches, on forces from r²SCAN", "program": "The DFT code, phono3py 4.13 and FourPhonon 1.3, with our own scripts for the force constants", "known_error": "In our test of r²SCAN near 300 K on 44 crystals that are bonded in three dimensions, it lay typically 13% above single crystals' measured values and 50% above polycrystals', and one in ten was off by a factor of 2. None of those was a metal or a magnet, or held hydrogen."}, "notes": ["The crystal is taken as perfectly ordered, and any mixing of its elements on one kind of site, as in a solid solution, would usually lower the conductivity, and greatly if their masses differ widely.", "The conductivity is a mean over directions, for the perfect lattice as it is at 0 K, whether or not that survives to this temperature.", "The force constants were fitted to the forces in 70 randomly displaced supercells, with Born charges found by perturbation theory with PBEsol+U, on the crystal as relaxed in that, with a U of 3.9 eV on Mn.", "The strongest bonds set the cubic forces' share, which says little of a loosely held atom.", "The carriers' medians are weighted by the heat that each mode carries, and that of the free path needn't be the product of the other two. These medians follow whichever modes still carry the heat, so more scattering can raise them.", "Branches are counted from the lowest at each wavevector.", "The phonons' mesh has 1,089 wavevectors, and a listed mode's share of the heat is that of all its equivalent wavevectors together. The modes nearest Γ also stand for the longer waves that the mesh misses, so their shares, and those of the lowest frequencies, depend on the mesh.", "Tunnelling between branches is in the conductivity, and is left out of the shares of the heat and of the medians.", "An element's sites are numbered in the order in which the structure lists them.", "The heat capacity and the diffusivity too are the vibrations' alone.", "Wavevectors q are in the reciprocal axes of the conventional cell.", "The remaining notes are on the crystal's structure and ground state.", "r²SCAN can choose the wrong magnetic order, or give one to a crystal that really has none."], "caution": "The crystal's structure or ground state is in some doubt; see the notes after the results.", "structure": {"cell": {"a": 6.429, "c": 17.606}, "sites": [["Mn", "3a", 0, 0, 0], ["Sc", "3a", 0, 0, 0.1949], ["Sc", "3a", 0, 0, 0.6965], ["Zr", "3a", 0, 0, 0.5048], ["S", "9b", -0.0028, 0.3084, 0.6009], ["S", "9b", 0.006, 0.6918, 0.1]], "relaxed_in": "r²SCAN", "starting_structure": "a calculated one from the Alexandria database"}, "values": {"conductivity_W_per_m_K": 2.8, "conductivity_by_axis_W_per_m_K": {"a": 2.6, "b": 2.6, "c": 3.1}, "isotopically_pure_conductivity_W_per_m_K": 2.8, "conductivity_in_100_nm_grains_W_per_m_K": 2.0, "conductivity_by_axis_within_one_100_nm_grain_W_per_m_K": {"a": 1.9, "b": 1.9, "c": 2.2}, "frequency_below_which_heat_is_carried_in_100_nm_grains_cm-1": {"50%": 64, "90%": 171}, "percent_of_heat_by_the_lowest_three_branches_in_100_nm_grains": 74, "lattice_thermal_diffusivity_mm2_per_s": 1.5, "isochoric_heat_capacity_MJ_per_m3_K": 1.8, "heat_carriers": {"median_free_path_nm": 29, "median_speed_km_per_s": 2.8, "median_lifetime_ps": 8.2, "percent_of_heat_capacity_that_carries_half_the_heat": 0.63}, "frequency_below_which_heat_is_carried_cm-1": {"50%": 51, "90%": 136}, "percent_of_heat_by_frequency_cm-1": {"0 to 25": 8, "25 to 50": 38, "50 to 75": 28, "75 to 100": 9, "100 to 125": 5, "125 to 150": 3, "150 to 175": 2, "175 to 200": 1, "200 to 225": 3, "over 225": 3}, "percent_of_heat_by_branch": {"1": 28, "2": 26, "3": 27, "4": 1, "5": 1, "6": 2, "7 to 30": 13}, "modes_that_carry_the_most_heat": [{"branch": 3, "at": "q = (1/11, 0, 0)", "equivalent_wavevectors": 6, "frequency_cm-1": 33, "speed_km_per_s": 6.0, "lifetime_ps": 29, "percent_of_heat": 7.4}, {"branch": 2, "at": "q = (0, 1/11, 1/3)", "equivalent_wavevectors": 6, "frequency_cm-1": 26, "speed_km_per_s": 3.1, "lifetime_ps": 59, "percent_of_heat": 4.0}, {"branch": 3, "at": "q = (0, 0, 1/3)", "equivalent_wavevectors": 2, "frequency_cm-1": 39, "speed_km_per_s": 6.0, "lifetime_ps": 30, "percent_of_heat": 3.5}, {"branch": 1, "at": "q = (1/11, 0, 0)", "equivalent_wavevectors": 6, "frequency_cm-1": 16, "speed_km_per_s": 3.0, "lifetime_ps": 53, "percent_of_heat": 3.4}, {"branch": 2, "at": "q = (1/11, 0, 0)", "equivalent_wavevectors": 6, "frequency_cm-1": 18, "speed_km_per_s": 3.3, "lifetime_ps": 39, "percent_of_heat": 3.1}, {"branch": 3, "at": "q = (1/11, 0, 1/3)", "equivalent_wavevectors": 6, "frequency_cm-1": 51, "speed_km_per_s": 5.8, "lifetime_ps": 11, "percent_of_heat": 2.6}, {"branch": 1, "at": "q = (1/11, 0, 1/3)", "equivalent_wavevectors": 6, "frequency_cm-1": 26, "speed_km_per_s": 3.0, "lifetime_ps": 35, "percent_of_heat": 2.3}, {"branch": 1, "at": "q = (0, 1/11, 1/3)", "equivalent_wavevectors": 6, "frequency_cm-1": 26, "speed_km_per_s": 3.0, "lifetime_ps": 32, "percent_of_heat": 2.1}], "heat_capacity_weighted_anharmonic_linewidth_percent_of_frequency": 2.8, "cubic_forces_at_classical_thermal_displacements_percent_of_harmonic": 19, "four_phonon_percent_of_heat_carrying_phonons_scattering": 6, "tunnelling_percent_of_conductivity": 11}, "ground_state": {"method": "r²SCAN", "program": "dft", "energy_above_hull_meV_per_atom": 56, "magnetic_order": "antiferromagnetic"}, "notes_on_the_results": {"notes": ["The forces are those of the antiferromagnetic state that was calculated, at 0 K. Its spins then have less symmetry than the crystal, so the fit averages the force constants over their domains, and misses the harmonic forces by 0.5%. Heat that the spins carry is left out, and so is their scattering of phonons. That scattering would lower the lattice's part, above all where the spins are disordered. In our test at 300 K, MnF₂, MnO and MnTe, and NiO and Fe₂O₃ with a U, came out at 0.7 to 1.4 times their measured conductivities, but Cr₂O₃ at 3.4 times.", "The conductivity would be 6% higher without four-phonon scattering, and unchanged in the relaxation-time approximation.", "Our own correction for the longest sound waves, which phono3py's mesh samples poorly, gives 13% of the conductivity.", "The grains' walls are taken to scatter every phonon. The conductivity in grains includes 0.31 W/(m K) of tunnelling, which was calculated again with the walls' scattering added to the modes' widths. The values by axis within one grain include tunnelling.", "Tunnelling isn't calculated again for the mean values without four-phonon scattering and with one isotope of each element, but is held at 0.31 W/(m K).", "By the fitted force constants, the lowest optical mode at Γ is 105 cm⁻¹, moving the atoms mostly along c, with 37% of its kinetic energy on Mn, 22% on Sc (12% on Sc1 and 10% on Sc2), 21% on Zr and 20% on S (12% on S1); and the lowest mode of the waves that double the cell, at q = (0, 1/2, 1), is 71 cm⁻¹, with 35% of its kinetic energy on S (18% on S2 and 17% on S1), 26% on Zr, 21% on Mn and 18% on Sc. A mode can be low because its atoms are heavy, so these shares needn't show which atom is held most loosely.", "A separate calculation of its harmonic spectrum, by frozen waves, found no imaginary mode at its own wavevectors.", "The remaining notes are on the crystal's structure and ground state.", "Without a U, the gap in r²SCAN of a compound with moments on an open d shell can be several times too narrow."]}, "run_times": {"this_property": ["Drawing of randomly displaced supercells: 2 s on 4 vCPUs (AMD EPYC).", "r²SCAN single point, 74 runs (spin-polarised): from 11 s (60 atoms, 6 k-points) to 85 s (100 atoms, 8 k-points) on 16 vCPUs (AMD EPYC), summing to 47 min.", "PBEsol+U single point (20 atoms, 24 k-points, spin-polarised): 28 s on 4 vCPUs (AMD EPYC).", "PBEsol+U single point (20 atoms, 108 k-points, spin-polarised): 40 s on 16 vCPUs (AMD EPYC).", "PBEsol+U relaxation (20 atoms, 24 k-points, spin-polarised, 6 steps): 20 s on 16 vCPUs (AMD EPYC).", "PBEsol+U single point with band energies, 4 runs (20 atoms, 108 k-points, spin-polarised): from 37 s (bands at 30 k-points) to 57 s (bands at 106 k-points) on 16 vCPUs (AMD EPYC), summing to 3.0 min.", "PBEsol+U DFPT permittivity and Born charges with their ground state (20 atoms, 48 k-points, further k-points of its own for the field's response, spin-polarised): 81 s on 16 vCPUs (AMD EPYC).", "phono3py and FourPhonon, phonon Boltzmann transport with three-phonon scattering and randomly sampled four-phonon processes, after a fit of force constants to given forces (10 atoms, 1,089 three-phonon q-points): 4.8 min on 16 vCPUs (AMD EPYC).", "Together these used 15 vCPU-hours."]}}